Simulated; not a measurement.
{"formula": "La2O3", "space_group": "P-3m1", "property": "the elastic constants, and the bulk, shear and Young's moduli", "method": {"name": "small strains, starting from the crystal as relaxed in revPBE", "program": "our DFT code", "run_in": "revPBE", "as_run": ["Our DFT code strained the relaxed crystal, in revPBE."], "by_quantity": ["bulk modulus: revPBE, Hill's mean"], "in_general": "The cell is strained slightly along each independent direction, its atoms are relaxed, and the elastic constants are read from the stresses, in the ground state's own method and magnetic order. The moduli are Hill's means for a dense polycrystal at 0 K. They say how a perfect crystal gives at first, and nothing of when it yields or breaks. Our DFT code, VASP or ABINIT gives the forces and stresses, and our own scripts fit the constants to them. Outside our DFT code they also relax the atoms, and they correct VASP's stress for its cutoff."}, "notes": ["Our DFT code strained the relaxed crystal, in revPBE."], "caution": "Some of these results are doubtful; see the notes after them.", "values": {"bulk_modulus_in_GPa": 107, "shear_modulus_in_GPa": 32, "Young's_modulus_in_GPa": 87}, "structure": {"cell": {"a": 3.957, "c": 6.261}, "sites": [["La", "2d", "1/3", "2/3", 0.2484], ["O", "1a", 0, 0, 0], ["O", "2d", "1/3", "2/3", 0.645]], "relaxed_in": "revPBE", "starting_structure": "a calculated one from the Materials Project"}, "notes_on_the_results": {"notes": ["Elastic constants in GPa (atoms relaxed under strains of about 1%, x along a and y in the plane of a and b): C₁₁ = 186, C₁₂ = 111, C₁₃ = 72.3, C₃₃ = 124, C₄₄ = 51.2, C₁₄ = 33.9.", "A polycrystal, by Hill's mean: bulk modulus 107 GPa, shear modulus 31.8 GPa, Young's modulus 86.8 GPa, Poisson's ratio 0.37. The crystal is so anisotropic that the mean is only a rough guide, since Reuss's and Voigt's bounds put the shear modulus between 19.6 and 44.0 GPa."]}, "run_times": {"this_calculation": ["Our DFT code, revPBE relaxation in a fixed cell for the elastic constants, 5 runs (5 atoms, 288 k-points): from 5 s (1 step) to 20 s (4 steps) on 4 vCPUs (Intel Xeon), summing to 81 s."]}}